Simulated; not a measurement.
{"title": "Ga dissolved in hexagonal MoC", "series": ["Ga in conducting carbides, between the sites", "Ga in conducting carbides, on a metal's site", "Ga in conducting carbides, on a non-metal's site", "Guests in hexagonal MoC, between the sites", "Guests in hexagonal MoC, on the C site", "Guests in hexagonal MoC, on the Mo site"], "method": "Plane-wave PAW DFT in our DFT code, in a neutral periodic cell of the ideal crystal, of fixed size, at 0 K, with no zero-point energy or spin–orbit coupling. The learned potential PET-OMat-S 1.0 proposed starting structures, and gives none of the values. r²SCAN relaxed them with quicker settings: a 2×2×2 k-mesh, a smearing of 0.2 eV, coarser grids, larger cores for a host's late metals, and plane waves that fade out around 390 eV. r²SCAN's energies are single points at those structures, on a 6×6×6 mesh (interpolated from a coarser one) with that cutoff at 450 eV and a search for lower electronic and magnetic states, and are extrapolated from a smearing of 0.1 eV to none. PBEsol, RPBE and optB86b-vdW gave single points on the coarse mesh, with spin only where r²SCAN has moments and with those structures stretched to each one's own lattice, and take r²SCAN's correction for the mesh.", "definitions": "A solution energy is that of putting one guest atom in the crystal, and is positive where that costs energy. The guest comes from orthorhombic (α) Ga. A removed host atom goes to a reservoir at either of two limits. Each is where the host meets that pure element (body-centred cubic Mo; diamond) or, if that comes first, where the other element's vacancies cost nothing. Each method has its own limits, which are named as in r²SCAN. These are outer bounds, which ignore antisites, the host's other compounds and any that the guest would form. A relaxation volume is by how much the defect would swell the crystal at a fixed shape (which the bulk modulus also assumes), from the cell's pressure. The strain energy is roughly what that swelling would take off the solution energy, and hasn't been taken off. A route's highest saddle includes the making of any vacancy, and so is its activation energy in equilibrium, along its easiest direction. Routes and sites that aren't listed aren't compared, and may be lower.", "known_errors": "These solution energies haven't been checked against measurements. Interstitials' barriers in compounds haven't been checked against measurements. In compounds, activation energies were on average 51% off the measured ones, and 9 of 10 were too high. That misses our mark for the values. In tests, a final mesh 1.6 times as dense moved 9 solution energies by 0.03 eV on average (0.9% of their size, and 0.06 eV at most). Cells of twice the size moved 15 solution energies by 0.05 eV on average (1.4% of their size, and 0.19 eV at most). VASP in our DFT code's place moved 9 solution energies by 0.01 eV on average (0.3% of their size, and 0.03 eV at most).", "doubts": ["Some of these results are doubtful; see the notes after them."], "host": {"name": "hexagonal MoC", "structure": "WC type", "space_group": "P-6m2 (187)", "r²SCAN lattice constants, Å": [2.912, 2.912, 2.817], "r²SCAN bulk modulus, GPa": 365, "supercell": "128 sites, at least 11.27 Å from their images", "formation energy, eV per atom": {"r²SCAN": -0.21, "PBEsol": -0.23, "RPBE": -0.18, "optB86b-vdW": -0.23}, "r²SCAN mean Bader charges, e": {"Mo": 1.34, "C": -1.34}, "r²SCAN chemical potentials, in eV from the pure elements'": {"Mo-rich": {"Mo": 0.0, "C": -0.43}, "C-rich": {"Mo": -0.43, "C": 0.0}}}, "sites": {"on the Mo site": {"solution energy, eV": {"against pure Mo": {"r²SCAN": 4.26, "PBEsol": 4.21, "RPBE": 4.11, "optB86b-vdW": 4.22}, "Mo-rich": {"r²SCAN": 4.26, "PBEsol": 4.21, "RPBE": 4.11, "optB86b-vdW": 4.22}, "C-rich": {"r²SCAN": 3.83, "PBEsol": 3.76, "RPBE": 3.75, "optB86b-vdW": 3.77}}, "agreement": "r²SCAN, PBEsol, RPBE and optB86b-vdW put its value against pure Mo from 4.11 to 4.26 eV, a spread of 4% of r²SCAN's value.", "in r²SCAN": {"guest's nearest atoms' distances, Å": {"C": [2.3, 2.3, 2.3, 2.3, 2.3, 2.3], "Mo": [2.77, 2.77, 2.92, 2.92, 2.92, 2.92, 2.92, 2.92]}, "guest's Bader charge, e": 1.05, "guest's Bader volume, Å³": 9.9, "guest's moment, μB": 0.0, "relaxation volume, Å³": 0.8, "those distances in the perfect crystal, Å": {"C": [2.19, 2.19, 2.19, 2.19, 2.19, 2.19], "Mo": [2.82, 2.82]}, "guest's distance from the site, Å": 0.0, "largest move of a host atom, Å": 0.11, "strain energy of the fixed cell, eV": 0.0, "atoms around the guest (x y z from it, Å)": "C -1.54 -0.89 1.46; C -1.54 -0.89 -1.46; C 1.54 -0.89 1.46; C 1.54 -0.89 -1.46; C 0.00 1.78 1.45; C 0.00 1.78 -1.46; Mo 0.00 0.00 -2.77; Mo 0.00 0.00 2.77; Mo -2.92 0.00 0.00; Mo -1.46 -2.53 0.00; Mo 1.46 -2.53 0.00; Mo 2.92 0.00 0.00; Mo -1.46 2.53 0.00; Mo 1.46 2.53 0.00"}}, "on the C site": {"solution energy, eV": {"against pure C": {"r²SCAN": 4.93, "PBEsol": 4.85, "RPBE": 4.86, "optB86b-vdW": 4.83}, "Mo-rich": {"r²SCAN": 4.5, "PBEsol": 4.4, "RPBE": 4.49, "optB86b-vdW": 4.38}, "C-rich": {"r²SCAN": 4.93, "PBEsol": 4.85, "RPBE": 4.86, "optB86b-vdW": 4.83}}, "agreement": "r²SCAN, PBEsol, RPBE and optB86b-vdW put its value against pure C from 4.83 to 4.93 eV, a spread of 2% of r²SCAN's value.", "in r²SCAN": {"guest's nearest atoms' distances, Å": {"Mo": [2.34, 2.34, 2.34, 2.34, 2.34, 2.34], "C": [2.82, 2.82, 2.93, 2.93, 2.93, 2.93, 2.93, 2.93]}, "guest's Bader charge, e": -0.15, "guest's Bader volume, Å³": 11.3, "guest's moment, μB": 0.0, "relaxation volume, Å³": 11.4, "those distances in the perfect crystal, Å": {"Mo": [2.19, 2.19, 2.19, 2.19, 2.19, 2.19], "C": [2.82, 2.82]}, "guest's distance from the site, Å": 0.0, "largest move of a host atom, Å": 0.15, "strain energy of the fixed cell, eV": 0.11, "atoms around the guest (x y z from it, Å)": "Mo 1.56 0.90 1.49; Mo 1.56 0.90 -1.49; Mo -1.57 0.90 1.48; Mo -1.57 0.90 -1.48; Mo 0.00 -1.81 1.48; Mo 0.00 -1.81 -1.48; C 0.00 0.00 2.82; C 0.00 0.00 -2.82; C 2.93 0.02 0.00; C 1.48 2.53 0.00; C 1.45 -2.54 0.00; C -1.48 2.53 0.00; C -1.45 -2.54 0.00; C -2.93 0.02 0.00"}}, "added, as an interstitial": {"solution energy, eV": {"r²SCAN": 6.99, "PBEsol": 7.04, "RPBE": 7.15, "optB86b-vdW": 7.08}, "agreement": "r²SCAN, PBEsol, RPBE and optB86b-vdW put it from 6.99 to 7.15 eV, a spread of 2% of r²SCAN's value.", "in r²SCAN": {"form": "The guest lies off the sites, 1.68 Å from the nearest.", "guest's nearest atoms' distances, Å": {"C": [1.87, 1.87, 1.87], "Mo": [2.34, 2.34, 2.34, 2.34, 2.34, 2.34]}, "guest's Bader charge, e": 0.44, "guest's Bader volume, Å³": 8.2, "guest's moment, μB": 0.0, "relaxation volume, Å³": 16.2, "atoms around the guest (x y z from it, Å)": "C 1.62 0.93 0.00; C -1.62 0.93 0.00; C 0.00 -1.87 0.00; Mo 1.57 -0.91 -1.49; Mo 1.57 -0.90 1.49; Mo -1.57 -0.90 1.49; Mo -1.57 -0.90 -1.49; Mo 0.00 1.81 -1.49; Mo 0.00 1.81 1.49; C 1.48 0.85 2.83; C 1.48 0.85 -2.83; C -1.48 0.85 2.83; C -1.48 0.85 -2.83; C 0.00 -1.70 -2.83; C 0.00 -1.70 2.83; C 2.95 -1.70 0.00; C 0.00 3.40 0.00; C -2.95 -1.70 0.00", "strain energy of the fixed cell, eV": 0.23}}}, "compared": {"Mo-rich": {"lowest of these sites": {"r²SCAN": "Mo site", "PBEsol": "Mo site", "RPBE": "Mo site", "optB86b-vdW": "Mo site"}, "each route's highest saddle over the guest on its lowest site, eV": {"as an interstitial": {"r²SCAN": 4.23, "PBEsol": 4.05, "RPBE": 4.22, "optB86b-vdW": 4.13}, "by Mo vacancies": {"r²SCAN": 8.1, "PBEsol": 8.7, "RPBE": 7.73, "optB86b-vdW": 8.4}, "by C vacancies": {"r²SCAN": 4.01, "PBEsol": 3.77, "RPBE": 3.68, "optB86b-vdW": 3.76}}, "lowest of these routes": {"r²SCAN": "by C vacancies", "PBEsol": "by C vacancies", "RPBE": "by C vacancies", "optB86b-vdW": "by C vacancies"}}, "C-rich": {"lowest of these sites": {"r²SCAN": "Mo site", "PBEsol": "Mo site", "RPBE": "Mo site", "optB86b-vdW": "Mo site"}, "each route's highest saddle over the guest on its lowest site, eV": {"as an interstitial": {"r²SCAN": 4.66, "PBEsol": 4.5, "RPBE": 4.59, "optB86b-vdW": 4.58}, "by Mo vacancies": {"r²SCAN": 7.67, "PBEsol": 8.25, "RPBE": 7.36, "optB86b-vdW": 7.95}, "by C vacancies": {"r²SCAN": 5.29, "PBEsol": 5.12, "RPBE": 4.79, "optB86b-vdW": 5.11}}, "lowest of these routes": {"r²SCAN": "as an interstitial", "PBEsol": "as an interstitial", "RPBE": "as an interstitial", "optB86b-vdW": "as an interstitial"}}}, "notes_on_the_results": {"doubts": ["The route by Mo vacancies has doubts, which its own record lists."]}, "run_times": ["r²SCAN relaxation of the perfect supercell, in our DFT code (128 atoms): 54 s on 16 vCPUs (AMD EPYC).", "r²SCAN single points at the full cutoff, on the fine mesh with a search for lower electronic states, and on the coarse mesh, in our DFT code (128 atoms): 450 s on 16 vCPUs (AMD EPYC).", "single points in PBEsol, RPBE, optB86b-vdW, in our DFT code (128 atoms): 96 s on 8 vCPUs (AMD EPYC).", "relaxations of a reference crystal or molecule in each functional, in our DFT code, 8 runs (1 to 8 atoms): 5 to 183 s each on 8 vCPUs (AMD EPYC).", "a search for single sites' forms with the learned potential PET-OMat-S 1.0, which only proposes structures, 2 runs (128 atoms): 51 s each on 4 vCPUs (Intel Xeon).", "r²SCAN relaxations of one site, in our DFT code, 2 runs (128 atoms): 69 to 111 s each on 8 vCPUs (AMD EPYC 9755).", "r²SCAN single points at the full cutoff, on the fine mesh with a search for lower electronic states, and on the coarse mesh, in our DFT code, 5 runs (128 to 129 atoms): 30 to 36 s each on one H100.", "single points in PBEsol, RPBE, optB86b-vdW, in our DFT code, 3 runs (128 to 129 atoms): 10 to 21 s each on one H100.", "a search for forms and paths with the learned potential PET-OMat-S 1.0, which only proposes structures (129 atoms): 3,101 s on 8 vCPUs (AMD EPYC).", "a stretch of the search for the lowest path, which is many r²SCAN relaxations and elastic bands, in our DFT code (129 atoms): 122 s on one H100."]}